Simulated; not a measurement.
{"property": "core-level binding energies and their shifts (XPS)", "surface": "bare amorphous Al₂O₃", "species": "InMe3 (trimethylindium), adsorbed whole. 1 of its C is bonded to 1 Al of the surface; its In is bonded to 1 O of the surface.", "structure_from": "r²SCAN+rVV10 in our DFT code relaxed it, after a search with a learned potential. It's the lowest structure found in which the adsorbate stays whole, but the search also met a lower product of a reaction. In that functional it lies at -1.83 eV from the clean slab and the free adsorbate.", "series": ["Core levels after adsorption of the compounds MMe3 on bare amorphous Al₂O₃, changing the central atom M", "Core levels after adsorption of InMe3 on bare Al₂O₃, changing its form and face", "Core levels after adsorption of InMe3 on amorphous Al₂O₃, changing how the surface is ended"], "slab": "The slab was cut from a glass that the learned potential PET-MAD-S 1.6 quenched from the melt, and that r²SCAN+rVV10 relaxed to zero stress. Its lower part is held, and carries three split water molecules. That potential placed the water, and annealed the slab, and r²SCAN+rVV10 then chose among several forms. Here its cell has 36 Al, 57 O, 15 H, In and 3 C in all, on 1.11 nm², which makes 0.90 of the added species per nm². This is one patch of 1.1 nm² of one glass, whose sites differ from each other and from other patches'.", "definition": "A binding energy is the energy that takes one electron out of that atom's core shell, with the other electrons relaxed and the nuclei held, as in the main line of an X-ray photoelectron spectrum (XPS). It counts from the clean face's vacuum level, with the substrate's own lines held where they are on the clean face, as spectra are aligned in practice. A measured spectrum counts from the sample's Fermi level, and so lies several eV lower, so it's the distances between the lines here, the substrate's included, that compare with one. A shift is this line less the other, so that a positive one is a higher binding energy. Its initial-state part is the change in the depth of the shell's Kohn–Sham level without a hole, and its final-state part is the rest, which is negative where the hole is better screened. Satellites, multiplets and vibrations are left out.", "method": "Plane-wave PAW DFT in VASP 6.6.1, in r²SCAN, HSE06 and PBEsol, all on that one structure, with a cutoff of 450 eV, real-space projectors, Gaussian smearing of 0.05 eV, the Γ point, and the Coulomb kernel cut off across the vacuum. The PAW files are Al_GW, O, H, In_d and C. Each energy is the difference of two self-consistent total energies, with and without the hole (ΔSCF). The hole is spherical and has no spin, and the rest of the core is frozen. The runs have no spin. The electron leaves the slab. Our own classical correction turns the thin slab, with a hole in every cell, into a thick solid with one hole. It treats the hole as a charge in a layered dielectric (after Komsa and Pasquarello, Phys. Rev. Lett. 110, 095505, 2013), whose permittivity is the slab's own answer to a field in r²SCAN. With a hole the bands' fillings are held, with few or no empty bands, so VASP's warnings of too few bands and of their order are expected. The energy is minimised until a step gains under 3 meV, or for at most 16 steps (twice, if those still gain over 30), in PBEsol from the ground state's orbitals, and then in each other functional from the last one's. That aims at the state which grows out of the ground state, though where the hole pulls an empty level down, electrons can drift into it. Charges are Bader's, from critic2, and count the hole's own. They're only a rough guide to a shift, since a hole makes its atom's basin swell, and the border between two atoms of one element moves easily. So a species' gain of Bader electrons overstates what the hole draws from the slab, most of all where its atom is bonded to the surface. A bond here is a distance within about 0.4 Å of the sum of two covalent radii.", "scale": "The calculation gives only differences, so each functional is made to match one measured line of each element, which no shift depends on: In 3d5/2 at 443.9 eV from the Fermi level in indium (as given by the X-Ray Data Booklet), with HSE06 made to match r²SCAN on InMe3 gas instead; C 1s at 290.84 eV in CH4 gas (as given by Wang and Chong, 2025); O 1s at 539.9 eV in H2O gas (as given by Ozaki et al., 2016); Al 2p3/2 at 72.7 eV from the Fermi level in aluminium (as given by Preobrajenski et al., 2021), with HSE06 made to match r²SCAN on AlCl3 gas instead. ", "known_errors": "Our lab check was on OH, water and small molecules on oxides, half of them on TiO₂. r²SCAN missed 14 measured shifts between two lines of one element in one sample by 0.30 eV on average, or 11% of their mean size (HSE06 by 0.31 eV and PBEsol by 0.29 eV), and by 1.1 at most, and had the right sign in 14 of the 14 of 0.2 eV or more. It missed 4 distances between lines of unlike elements by 0.34 eV on average, or 0.16% (HSE06 by 0.26 eV and PBEsol by 0.53 eV), and by 0.5 at most. That met our own marks. It had no case like this one, with such a species on this sort of substrate, so these values' errors may be larger. The scale of In and Al is set in a metallic crystal, and carries over to other materials less well. On such scales r²SCAN's binding energies of gases were off from measurements by -0.1 to +0.1 eV for Sn, -1.2 to -0.3 eV for Ti, -1.1 to -0.3 eV for Cr, +0.3 to +0.4 eV for Fe and +0.2 to +0.9 eV for Co (at most 0.3%), and no other element was tested. A distance between such a line and another element's has that error too, and shifts between like compounds should be surer. On the molecules by which we chose the PAW files, r²SCAN's shifts differed on average from those of all-electron PySCF, whose whole core relaxes, by 0.04 eV for In (2%; 3 molecules; 0.08 eV in the final-state part alone), 0.05 eV for C (1%; 10 molecules; 0.03 eV in the final-state part alone), 0.03 eV for O (2%; 8 molecules; 0.05 eV in the final-state part alone) and 0.15 eV for Al (6%; 6 molecules; 0.09 eV in the final-state part alone). In tests on a few insulators and semiconductors, a line moved by 0.03 eV on average and 0.16 at most with the holes twice as far apart, at the same coverage (21 holes, in PBEsol); by 0.03 eV on average and 0.10 at most with a thicker slab (9 holes, in PBEsol); by 0.01 eV on average and 0.08 at most with a finer k-mesh (15 holes, in PBEsol); by 0.03 eV on average and 0.13 at most with a cutoff of 600 eV and exact projectors (9 holes, in r²SCAN). Between our thin slabs of one compound, the distance of the substrate's own lines from each other varies by up to about 0.4 eV (0.7 in SrTiO₃). No shift of a surface species from a free molecule was checked against measurements, and such a one also has the error of the face's vacuum level. The lines are for this coverage, and include the field of the species in the other cells. In three PBEsol tests outside metals, a quarter of the coverage moved a line by 0.14 to 0.37 eV, or 14 to 27% of the species' change to the vacuum level. A line also depends on its structure: bonds 0.02 Å shorter moved one molecule's Hf 4f by 0.22 eV.", "doubts_on_the_structure": ["It counts as whole, but has 1 In–C bond stretched by over 18%, and so has gone part of the way to a reaction."], "substrate": {"about": "Its own lines are of a hole on one atom near the clean slab's middle, which is only 4 Å under its outermost atoms, moved by their initial-state shifts to the mean of that element's atoms there.", "binding_energy_eV": {"Al 2p3/2": {"r²SCAN": 80.01, "HSE06": 79.96, "PBEsol": 79.77}, "O 1s": {"r²SCAN": 536.87, "HSE06": 536.83, "PBEsol": 536.89}}, "standard_deviation_of_those_atoms'_levels_in_r²SCAN_eV": {"Al": 0.31, "O": 0.49}, "electronic_permittivity_in_the_slab's_middle_in_r²SCAN": 2.8, "change_of_the_vacuum_level_from_the_clean_face's_in_r²SCAN_eV": -0.7}, "lines": [{"line": "In 3d5/2", "atom": "In1", "which_is": "In in InMe3, bonded to 2 C, and to O of the surface", "atoms_like_it_with_itself": 1, "bond_lengths_ang": {"C": [2.13, 2.13], "surface O": [2.19]}, "height_over_the_clean_face's_outermost_heavy_atom_ang": 1.6, "binding_energy_eV": {"r²SCAN": 450.94, "HSE06": 450.97, "PBEsol": 450.84}, "shifts": [{"from": "free InMe3's In bonded to 3 C", "eV": {"r²SCAN": 0.45, "HSE06": 0.47, "PBEsol": 0.34}, "initial-state_part_in_r²SCAN_eV": 1.28, "final-state_part_in_r²SCAN_eV": -0.83}], "in_r²SCAN": {"bader_charge_without_and_with_the_hole_e": [1.32, 1.71], "species'_gain_of_bader_electrons_with_the_hole": 0.15, "correction_for_the_hole's_images_already_included_eV": 3.05}}, {"line": "C 1s", "atom": "C2", "which_is": "C in InMe3, bonded to 3 H, and to Al of the surface", "atoms_like_it_with_itself": 1, "bond_lengths_ang": {"H": [1.09, 1.1, 1.1], "surface Al": [2.02]}, "height_over_the_clean_face's_outermost_heavy_atom_ang": 1.8, "binding_energy_eV": {"r²SCAN": 289.29, "HSE06": 289.34, "PBEsol": 289.35}, "shifts": [{"from": "free InMe3's C bonded to 3 H and In", "eV": {"r²SCAN": -0.06, "HSE06": -0.05, "PBEsol": -0.12}, "initial-state_part_in_r²SCAN_eV": 0.47, "final-state_part_in_r²SCAN_eV": -0.53}], "in_r²SCAN": {"bader_charge_without_and_with_the_hole_e": [-0.68, -1.37], "species'_gain_of_bader_electrons_with_the_hole": 0.14, "correction_for_the_hole's_images_already_included_eV": 3.08}}, {"line": "C 1s", "atom": "C3", "which_is": "C in InMe3, bonded to 3 H and In", "atoms_like_it_with_itself": 2, "bond_lengths_ang": {"H": [1.09, 1.09, 1.09], "In": [2.13]}, "height_over_the_clean_face's_outermost_heavy_atom_ang": 1.8, "binding_energy_eV": {"r²SCAN": 289.57, "HSE06": 289.63, "PBEsol": 289.64}, "shifts": [{"from": "free InMe3's C bonded to 3 H and In", "eV": {"r²SCAN": 0.22, "HSE06": 0.24, "PBEsol": 0.17}, "initial-state_part_in_r²SCAN_eV": 1.02, "final-state_part_in_r²SCAN_eV": -0.8}], "in_r²SCAN": {"bader_charge_without_and_with_the_hole_e": [-0.39, -1.22], "species'_gain_of_bader_electrons_with_the_hole": 0.09, "range_of_the_like_atoms'_initial-state_shifts_from_this_one_eV": [0.0, 0.18], "correction_for_the_hole's_images_already_included_eV": 3.09}}, {"line": "O 1s", "atom": "O4", "which_is": "surface O bonded to 2 Al, and to In of the species", "atoms_like_it_with_itself": 1, "bond_lengths_ang": {"Al": [1.75, 1.81], "species In": [2.19]}, "height_over_the_clean_face's_outermost_heavy_atom_ang": -0.5, "binding_energy_eV": {"r²SCAN": 536.27, "HSE06": 536.22, "PBEsol": 536.33}, "shifts": [{"from": "the substrate's own line", "eV": {"r²SCAN": -0.61, "HSE06": -0.6, "PBEsol": -0.56}, "initial-state_part_in_r²SCAN_eV": -0.28, "final-state_part_in_r²SCAN_eV": -0.33}], "in_r²SCAN": {"bader_charge_without_and_with_the_hole_e": [-1.58, -0.92], "correction_for_the_hole's_images_already_included_eV": 2.84}}, {"line": "Al 2p3/2", "atom": "Al5", "which_is": "surface Al bonded to 3 O, and to C of the species", "atoms_like_it_with_itself": 1, "bond_lengths_ang": {"O": [1.7, 1.81, 1.81], "species C": [2.02]}, "height_over_the_clean_face's_outermost_heavy_atom_ang": 0.0, "binding_energy_eV": {"r²SCAN": 78.78, "HSE06": 78.74, "PBEsol": 78.65}, "shifts": [{"from": "the substrate's own line", "eV": {"r²SCAN": -1.23, "HSE06": -1.23, "PBEsol": -1.12}, "initial-state_part_in_r²SCAN_eV": -1.33, "final-state_part_in_r²SCAN_eV": 0.1}], "in_r²SCAN": {"bader_charge_without_and_with_the_hole_e": [2.44, 2.79], "correction_for_the_hole's_images_already_included_eV": 2.87}}], "agreement_of_the_functionals": {"shifts_whose_sign_they_agree_on": 4, "shifts_whose_sign_they_disagree_on": 0, "other_shifts_within_0.1_eV_of_zero_in_one_or_more": 1, "their_mean_span": "0.09 eV, or 17% of the shifts' mean size"}, "clean_face's_top_atoms'_binding_energies_in_r²SCAN_eV": ["O bonded to 3 Al, 0.7 Å deep: 536.45", "O bonded to 3 Al, 1.3 Å deep: 537.56", "Al bonded to 4 O, 1.8 Å deep: 80.06", "O bonded to 2 Al, 1.2 Å deep: 535.84", "O bonded to 2 Al, 0.9 Å deep: 536.95", "Al bonded to 5 O, 0.9 Å deep: 79.80", "Al bonded to 5 O, 2.2 Å deep: 80.39", "Al bonded to 3 O, 0.5 Å deep: 79.98"], "structure": {"about": "In Å, with z along the outward normal. The atoms with lines are numbered, and the rest of the species and the slab's nearest atoms follow.", "cell_ang": [[10.363, 0.0, 0.0], [-0.074, 10.699, 0.0], [0.0, 0.0, 24.0]], "atoms": ["In1 0.00 0.00 0.00", "C2 -0.66 -2.62 0.29", "C3 -1.87 0.98 0.28", "O4 -0.23 -0.78 -2.03", "Al5 -1.33 -2.14 -1.56", "C 2.04 -0.33 0.54", "H 2.09 -0.69 1.57", "H 2.61 0.60 0.45", "H 2.47 -1.08 -0.12", "H 0.39 -2.90 0.40", "H -1.23 -3.56 0.36", "H -0.97 -2.10 1.20", "H -2.01 1.32 1.31", "H -1.93 1.82 -0.40", "H -2.65 0.26 0.02", "O -3.03 -2.07 -1.60", "Al 1.27 -0.60 -2.92", "O -0.73 -3.31 -2.81", "O -3.16 2.76 -2.53", "O 2.07 -2.25 -2.75", "O 1.98 0.94 -2.61", "O 1.07 -0.42 -4.70", "O -0.71 1.37 -4.08", "Al -4.07 -3.14 -2.50", "Al -1.93 -4.23 -3.75", "Al 0.92 -3.57 -3.25", "O -3.12 -4.66 -2.23", "Al -1.76 0.09 -4.72", "O -1.36 -1.58 -5.15", "O -3.32 -3.09 -4.16"]}, "run_times": ["the ground state of a slab in VASP, in PBEsol and then r²SCAN and then HSE06, with its answer to a field (112 atoms): 476 s on 16 vCPUs (AMD EPYC).", "a core hole of a slab in VASP, in PBEsol and then r²SCAN and then HSE06, 5 runs (112 atoms): 304 to 406 s each on 16 vCPUs (AMD EPYC, Intel Xeon)."]}